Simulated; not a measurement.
{"formula": "ScHfN2", "space_group": "R-3m", "property": "Bader charges", "method": {"name": "r²SCAN, with Bader's analysis of the density", "program": "our DFT code", "known_error": "In our tests on over 100 crystals, our DFT code's and VASP's mean charges of an element differed by 0.01 e in the median, and by about 0.3 e at most, in perchlorates, where our DFT code's match a calculation with all the electrons."}, "notes": ["A Bader charge is not an oxidation state: in a salt it's usually smaller, and in an alloy it also counts how the atoms share the space.", "Our own script averages the atoms' charges, and gives any maximum of the density on a bond between two like atoms of a non-metal or metalloid to those atoms.", "Electrons between the atoms, as in an electride, count as an atom's unless the density has a maximum there.", "The values leave out spin–orbit coupling."], "structure": {"cell": {"a": 3.188, "c": 15.632}, "sites": [["Sc", "3a", 0, 0, 0], ["Hf", "3b", 0, 0, 0.5], ["N", "6c", 0, 0, 0.2484]], "relaxed_in": "r²SCAN", "starting_structure": "a calculated one, made by putting other elements into a structure from the Materials Project or the Crystallography Open Database and relaxing it with the learned potential PET-OMat"}, "values": {"mean_charges_e": {"Sc": 1.77, "Hf": 2.16, "N": -1.97}, "mean_basin_volumes_Å3": {"Sc": 8.9, "Hf": 10.8, "N": 13.1}}, "ground_state": {"method": "r²SCAN", "program": "our DFT code", "energy_above_hull_meV_per_atom": 0, "magnetic_order": "none"}, "run_times": {"this_property": ["Our DFT code, r²SCAN single point with Bader charges (4 atoms, 5,324 k-points): 16 s on 4 vCPUs (AMD EPYC)."]}}